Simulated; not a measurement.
{"formula": "Y5As4Te", "space_group": "Immm", "property": "Bader charges", "method": {"name": "r²SCAN+rVV10, with Bader's analysis of the density", "program": "our DFT code", "known_error": "In our tests on over 100 crystals, our DFT code's and VASP's mean charges of an element differed by 0.01 e in the median, and by about 0.3 e at most, in perchlorates, where our DFT code's match a calculation with all the electrons."}, "notes": ["A Bader charge is not an oxidation state: in a salt it's usually smaller, and in an alloy it also counts how the atoms share the space.", "Our own script averages the atoms' charges, and gives any maximum of the density on a bond between two like atoms of a non-metal or metalloid to those atoms.", "Electrons between the atoms, as in an electride, count as an atom's unless the density has a maximum there.", "The values leave out spin–orbit coupling."], "caution": "The crystal's structure or ground state is in some doubt; see the notes after the results.", "values": {"mean_charges_e": {"Y": 1.79, "As": -1.88, "Te": -1.42}, "mean_basin_volumes_Å3": {"Y": 15.8, "As": 34.0, "Te": 37.9}}, "structure": {"cell": {"a": 4.139, "b": 5.88, "c": 20.795}, "sites": [["Y", "2a", 0, 0, 0], ["Y", "4i", 0, 0, 0.1986], ["Y", "4i", 0, 0, 0.389], ["As", "4j", 0.5, 0, 0.0994], ["As", "4j", 0.5, 0, 0.297], ["Te", "2d", 0.5, 0, 0.5]], "relaxed_in": "r²SCAN+rVV10", "starting_structure": "a calculated one from the Alexandria database"}, "ground_state": {"method": "r²SCAN+rVV10", "program": "our DFT code", "energy_above_hull_meV_per_atom": 15, "magnetic_order": "none"}, "notes_on_the_results": {"notes": ["The remaining notes are on the crystal's structure and ground state.", "Another structure of this formula, one built by analogy with a form of Th₅As₄Te, in space group C2/m, lies 13 meV per atom below the crystal."]}, "run_times": {"this_property": ["Our DFT code, r²SCAN+rVV10 single point with Bader charges (10 atoms, 336 k-points): 14 s on 16 vCPUs (AMD EPYC)."]}}